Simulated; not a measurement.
{"formula": "CsSeF6", "space_group": "R-3m", "property": "relaxed structure and formation energy", "method": {"name": "r²SCAN", "program": "dft", "known_error": "On oxides and halides in our tests, it missed measured formation enthalpies by 0.07 eV per atom and volumes by 1% on average. Its competing phases and elements may have used any of our builds. Put on one zero, their energies agreed within 0.13 meV per atom in nine of ten, but about one magnetic run in fifty ended in another state."}, "notes": ["A learned potential took the relaxation's first steps, and DFT finished it. No distortion of lower symmetry was looked for, except any that an order of spins or orbitals brings, so the crystal may be unstable against one.", "The hull is built from a list of measured and predicted phases of these elements, in the same method. Most of those were relaxed by a learned potential and then loosely by DFT, which in a few left the potential's cell as it was.", "The formation energy is relative to bcc Cs, trigonal Se and F₂ molecules.", "Our list of phases has no other structure of this formula, so none was compared.", "Its gap is called direct or indirect in the zone of the magnetic cell, which is 4 times as large as the crystal's primitive cell and folds its bands.", "r²SCAN can choose the wrong magnetic order, or give one to a crystal that really has none."], "caution": "Some of these results are doubtful; see the notes after them.", "structure": {"cell": {"a": 7.962, "c": 7.971}, "sites": [["Cs", "3a", 0, 0, 0], ["Se", "3b", 0, 0, 0.5], ["F", "18h", 0.1075, 0.8925, 0.6342]], "relaxed_in": "r²SCAN", "before_relaxation": {"source": "a calculated one from the Alexandria database", "space_group": "R-3m", "cell": {"a": 8.109, "c": 8.15}, "sites": [["Cs", "3a", 0, 0, 0], ["Se", "3b", 0, 0, 0.5], ["F", "18h", 0.1072, 0.8928, 0.6334]]}}, "values": {"formation_energy_eV_per_atom": -2.092, "energy_above_hull_meV_per_atom": 31, "cohesive_energy_eV_per_atom": 3.15, "band_gap_eV": 0.78, "gap_is_direct": false, "least_direct_gap_eV": 0.79, "density_g_per_cm3": 3.71, "volume_Å3_per_atom": 18.24, "magnetic_order": "antiferromagnetic", "kind_of_order_is_decided_in_this_method": false, "net_moment_μB_per_formula_unit": 0.0, "dimensions_of_bonding": 3, "is_polar": false, "nearest_neighbours_Å": {"Se–F": 1.83, "Cs–F": 3.12}, "neighbours": {"Cs": "12 F (6 at 3.12 and 6 at 3.27 Å)", "Se": "6 F at 1.83 Å [SeF₆ octahedron]", "F": "1 Se at 1.83 Å and 2 Cs at 3.12 and 3.27 Å"}, "lowest_mixture_of_other_formulas": [{"formula": "Cs2SeF6", "space_group": "P-3m1", "share_of_atoms": 0.562, "formation_energy_eV_per_atom": -2.405, "structure_is_from": "OQMD"}, {"formula": "SeF6", "space_group": "R-3", "share_of_atoms": 0.438, "formation_energy_eV_per_atom": -1.76, "structure_is_by_analogy": true}], "energy_above_that_mixture_meV_per_atom": 31}, "notes_on_the_results": {"notes": ["The relaxed crystal is itself among the listed phases, one from Alexandria.", "The magnetic order is undecided, since the lowest states are too close to rank with confidence.", "The gap depends on the order: in r²SCAN and on the same k-points, another state, with a net moment of 1.0 μB per formula unit, has a gap that is 0.25 eV narrower.", "Where a spin is spread over several atoms, as here, the gap in r²SCAN was typically about half of HSE06's in our tests."]}, "run_times": {"relaxation_and_ground_state": ["The learned potential PET-MAD, first guess at the structure, which DFT may not use (8 atoms): 13 s on 4 vCPUs (Intel Xeon).", "r²SCAN single point, 10 runs: from 7 s (8 atoms, 100 k-points, light settings) to 19 s (8 atoms, 432 k-points, spin-polarised) on 4 vCPUs, summing to 2.0 min.", "r²SCAN single point, 3 runs (spin-polarised): from 8 s (16 atoms, 64 k-points, light settings) to 16 s (32 atoms, 108 k-points) on 16 vCPUs (AMD EPYC), summing to 35 s.", "r²SCAN relaxation (8 atoms, 128 k-points, spin-polarised, 5 steps): 16 s on 4 vCPUs (AMD EPYC).", "r²SCAN single point with band energies, 2 runs (32 atoms, 108 k-points, spin-polarised): 16 s (bands at 6 k-points) and 38 s (bands at 40 k-points) on 16 vCPUs (AMD EPYC).", "Together these used 34 vCPU-minutes."]}}